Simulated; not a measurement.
{"formula": "Nb2MnGa3", "space_group": "R-3m", "property": "altermagnetism and spin splitting", "method": {"name": "r²SCAN", "program": "dft", "known_error": "Its classing of a given order agreed with a second analysis for all 137 antiferromagnets in our tests, so it is as sure as the calculated order and structure."}, "notes": ["The remaining notes are on the crystal's structure and ground state.", "r²SCAN can give a metal moments that are too large, or that the real one lacks, and can choose the wrong order."], "values": {"is_altermagnet": false, "largest_spin_moment_within_a_sphere_μB": 3.18}, "structure": {"cell": {"a": 5.094, "c": 12.193}, "sites": [["Nb", "6c", 0, 0, 0.3754], ["Mn", "3a", 0, 0, 0], ["Ga", "9d", 0.5, 0, 0.5]], "relaxed_in": "r²SCAN", "starting_structure": "a calculated one from the Alexandria database"}, "ground_state": {"method": "r²SCAN", "program": "dft", "energy_above_hull_meV_per_atom": 13, "magnetic_order": "antiferromagnetic"}, "notes_on_the_results": {"notes": ["In the calculated order, spins are opposed in 1/6 of the Mn–Mn pairs at 5.02 Å and in 1/3 at 5.09 Å. The real crystal's pattern can be another.", "It isn't an altermagnet, since a translation takes one spin's atoms to the other's, which makes the two spins' bands the same at every k-point. None of the orders that were searched is one."]}}